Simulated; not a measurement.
{"formula": "Zn2Ti3O8", "space_group": "C2/m", "property": "electronic permittivity and Born charges", "method": {"name": "HSE06 perturbation theory, with the ions held, on the structure from r²SCAN", "program": "dft", "known_error": "In our tests of HSE06 on 19 crystals without moments, the electronic permittivity was typically 2% from the measured one, and at worst 35% too low."}, "notes": ["The indices and the reflectance, at normal incidence, hold well below the gap and above the vibrations, and the polarisability is by Clausius and Mossotti's relation. A single permittivity is a mean over directions, and the single index and the reflectance follow from the mean electronic permittivity. The principal indices are listed lowest first, and the birefringence is their spread.", "Tensors have x along a and y in the plane of a and b, and a Born tensor is that of the atom at its site's listed position, with a row for each direction of the field. An element's sites are numbered in the structure's order.", "The structure's stability wasn't tested in HSE06.", "The remaining notes are on the crystal's structure and ground state.", "The gap in r²SCAN is typically 20 to 30% too narrow, by our tests."], "caution": "The crystal's structure or ground state is in some doubt; see the notes after the results.", "structure": {"cell": {"a": 11.448, "b": 5.997, "c": 5.074, "beta": 124.07}, "sites": [["Zn", "4i", 0.3157, 0, 0.7854], ["Ti", "2a", 0, 0, 0], ["Ti", "4h", 0, 0.2661, 0.5], ["O", "4i", 0.1112, 0, 0.4728], ["O", "4i", 0.3898, 0, 0.5052], ["O", "8j", 0.1062, 0.2319, 0.9551]], "relaxed_in": "r²SCAN", "starting_structure": "a calculated one from the Materials Project"}, "values": {"electronic_permittivity": 4.6, "refractive_index": 2.15, "principal_refractive_indices": [1.917, 2.241, 2.261], "birefringence": 0.344, "reflectance_below_the_gap": 0.133, "electronic_polarisability_Å3_per_formula_unit": 18.8, "electronic_permittivity_tensor": [[4.03, 0, -0.62], [0, 5.02, 0], [-0.62, 0, 4.75]], "born_charges_e": [{"site": "Zn", "mean": 2.43, "tensor": [[2.57, 0, 0.2], [0, 2.22, 0], [0.29, 0, 2.51]]}, {"site": "Ti1", "mean": 5.49, "tensor": [[5.04, 0, -1.29], [0, 6.28, 0], [-2.81, 0, 5.15]]}, {"site": "Ti2", "mean": 4.97, "tensor": [[3.37, 0, -1.47], [0, 6.08, 0], [-0.81, 0, 5.46]]}, {"site": "O1", "mean": -2.59, "tensor": [[-2.29, 0, 0.08], [0, -2.67, 0], [0.15, 0, -2.82]]}, {"site": "O2", "mean": -2.39, "tensor": [[-2.42, 0, 0.45], [0, -3.47, 0], [0.51, 0, -1.3]]}, {"site": "O3", "mean": -2.58, "tensor": [[-1.88, -0.84, 0.69], [-0.99, -2.65, 0.32], [0.63, 0.3, -3.21]]}]}, "ground_state": {"method": "r²SCAN", "program": "dft", "energy_above_hull_meV_per_atom": 47, "magnetic_order": "none"}, "notes_on_the_results": {"notes": ["The remaining notes are on the crystal's structure and ground state.", "The crystal's relaxation moved far from the starting structure.", "The crystal lies 47 meV per atom above another structure of this formula, one from the Materials Project in space group P4_332."]}, "run_times": {"this_property": ["HSE06 single point (13 atoms, 32 k-points): 9 s on 16 vCPUs (AMD EPYC).", "HSE06 DFPT permittivity and Born charges with their ground state (13 atoms, 32 k-points, further k-points of its own for the field's response): 47 s on 16 vCPUs (AMD EPYC).", "Together these used 15 vCPU-minutes."]}}